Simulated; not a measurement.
{"formula": "CsLaFeZr6Cl18", "space_group": "P-31c", "property": "band gap", "method": {"name": "HSE06, without phonons or spin–orbit coupling, but for the values that name the coupling", "program": "dft", "known_error": "In our tests on eight compounds of Cr, Fe, Co or Ni without moments, HSE06's gap was always wider than the measured one, by 0.5 to 2.3 eV, about as much as it lay above plain r²SCAN's."}, "notes": ["If this gap lies between the filled and the empty d levels of Fe, HSE06 may overstate it, since in pyrite it sets such levels over 1 eV farther apart than GW does (Zhang and Jiang, 2021, Front. Chem. 9, 747972)."], "structure": {"cell": {"a": 9.595, "c": 18.286}, "sites": [["Cs", "2c", "1/3", "2/3", 0.25], ["La", "2d", "2/3", "1/3", 0.25], ["Fe", "2b", 0, 0, 0], ["Zr", "12i", 0.0412, 0.2228, 0.5758], ["Cl", "12i", 0.0428, 0.2359, 0.3382], ["Cl", "12i", 0.0715, 0.4604, 0.6621], ["Cl", "12i", 0.1501, 0.4282, 0.0005]], "relaxed_in": "r²SCAN+rVV10", "starting_structure": "a measured one from the Crystallography Open Database"}, "values": {"band_gap_eV": 2.47, "gap_type": "indirect, but nearly direct", "valence_top_at": "M", "conduction_bottom_at": "Γ", "least_direct_gap_eV": 2.49, "least_direct_gap_at": "Γ", "band_gap_with_spin_orbit_eV": 2.46}, "ground_state": {"method": "r²SCAN+rVV10", "program": "dft", "energy_above_hull_meV_per_atom": 0, "band_gap_eV": 1.86, "magnetic_order": "none"}, "notes_on_the_results": {"notes": ["The gap with spin–orbit coupling is HSE06's, less the 0.01 eV that the coupling takes from the gap in r²SCAN on this structure."]}, "run_times": {"this_property": ["HSE06 single point with band energies (54 atoms, 4 k-points, bands at 2 k-points): 51 s on 32 vCPUs (Intel Xeon).", "r²SCAN single point, 2 runs (54 atoms): 9 s (12 k-points) and 10 s (32 k-points) on 16 vCPUs (AMD EPYC).", "r²SCAN single point with band energies, 2 runs (54 atoms, 12 k-points): 23 s (bands at 10 k-points) and 36 s (bands at 18 k-points) on 16 vCPUs (Intel Xeon).", "r²SCAN+SOC single point with band energies (54 atoms, 12 k-points, with a search for the band edges over many further k-points): 2.6 min on 16 vCPUs (Intel Xeon).", "Together these used 89 vCPU-minutes.", "Of these, the runs added for a study of the band edges with spin–orbit coupling (methods run: r²SCAN, r²SCAN+SOC) used 62 vCPU-minutes.", "A calculation may also rest on runs that weren't added for it."]}}